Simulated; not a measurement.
{"formula": "La4SnBiO", "space_group": "Cmcm", "property": "magnetic moments under pressure", "method": {"name": "r²SCAN+rVV10, from cells of slightly less and more volume with the shape and atoms relaxed, at 0 K", "program": "dft", "known_error": "In our tests of r²SCAN on three strongly magnetic metals, the net moment's fall with pressure was within 12% of the measured one in two of them, but three times too small in YFe₂, and in 29 crystals whose d ln m/d ln V was 1 or more, another meta-GGA found no magnetic order in half, and typically differed by a factor of two in the rest."}, "notes": ["The values leave out spin–orbit coupling.", "The remaining notes are on the crystal's structure and ground state.", "r²SCAN+rVV10 can give a metal moments that are too large, or that the real one lacks, and can choose the wrong order."], "values": {"log_moment_slope_with_log_volume": 0.79, "hydrostatic_bulk_modulus_GPa": 59.9}, "structure": {"cell": {"a": 6.743, "b": 18.399, "c": 6.693}, "sites": [["La", "4c", 0, 0.0656, 0.25], ["La", "4c", 0, 0.4213, 0.25], ["La", "8d", 0.25, 0.25, 0], ["Sn", "4c", 0, 0.886, 0.25], ["Bi", "4c", 0, 0.611, 0.25], ["O", "4c", 0, 0.2925, 0.25]], "relaxed_in": "r²SCAN+rVV10", "starting_structure": "a calculated one from the Alexandria database"}, "ground_state": {"method": "r²SCAN+rVV10", "program": "dft", "energy_above_hull_meV_per_atom": 37, "magnetic_order": "ferromagnetic"}, "notes_on_the_results": {"notes": ["With 2% less and more volume (steps of 0.02 in ln V), and the shape and atoms relaxed, in the same magnetic order, the pressure changes by +1.25 and −1.14 GPa, which is a bulk modulus of 59.9 GPa. Each 1% of volume changes a by 0.36%, b by 0.30% and c by 0.34%.", "The integral of the spin density's size, which is 0.33 μB per atom, changes by −1.55% when squeezed and by +1.61% when stretched, so d ln m/d ln V is 0.79. The net moment changes by −0.028 and +0.030 μB per formula unit."]}, "run_times": {"this_property": ["r²SCAN+rVV10 relaxation in a fixed cell, 6 runs (14 atoms, 216 k-points, spin-polarised): from 99 s (2 steps) to 3.6 min (4 steps) on 16 vCPUs (Intel Xeon), summing to 15 min."]}}